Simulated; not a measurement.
{"formula": "Sr2ScGaTe5", "space_group": "Cmc2_1", "property": "electric field gradients and quadrupole couplings", "method": {"name": "r²SCAN+rVV10", "program": "dft", "known_error": "In our tests on 74 crystals, 83 quadrupole couplings of various elements lay typically 10% from the measured ones, and within 25% four times in five, though small ones can be far off."}, "notes": ["The gradients are for atoms at rest. Vzz is the tensor's principal value of largest size. A coupling is the size of eQVzz/h, for the isotope's tabulated quadrupole moment Q (Stone, IAEA, INDC(NDS)-0833, 2021). A site's number counts its element's sites in the structure's order.", "Spin–orbit coupling is left out, which can move the gradients at and beside Te. In our tests it moved some heavy elements' by next to nothing, and Bi's in Bi₂Se₃ by over half.", "The remaining notes are on the crystal's structure and ground state.", "Without spin–orbit coupling, a narrow gap in r²SCAN+rVV10 of a compound of Sb, Te, Hg or Tl can be too wide as well as too narrow.", "With spin–orbit coupling a gap in r²SCAN+rVV10 is usually too narrow, so it needn't be nearer the real one than the gap without."], "caution": "Some of these results are doubtful; see the notes after them.", "values": {"sites": {"Sr1": {"Vzz_1e21_V_per_m2": 2.49, "asymmetry": 0.86, "isotope": "87Sr", "quadrupole_coupling_size_MHz": 18.4, "highest_NQR_line_MHz": 2.87}, "Sr2": {"Vzz_1e21_V_per_m2": -2.65, "asymmetry": 0.93, "isotope": "87Sr", "quadrupole_coupling_size_MHz": 19.5, "highest_NQR_line_MHz": 3.01}, "Sc": {"Vzz_1e21_V_per_m2": 0.6, "asymmetry": 0.94, "isotope": "45Sc", "quadrupole_coupling_size_MHz": 3.19, "highest_NQR_line_MHz": 0.618}, "Ga": {"Vzz_1e21_V_per_m2": -3.85, "asymmetry": 0.72, "Vzz_axis": "towards a neighbouring Te", "isotope": "69Ga", "quadrupole_coupling_size_MHz": 15.9, "highest_NQR_line_MHz": 8.63}, "Te1": {"Vzz_1e21_V_per_m2": -30.1, "asymmetry": 0.97}, "Te2": {"Vzz_1e21_V_per_m2": -7.3, "asymmetry": 0.51}, "Te3": {"Vzz_1e21_V_per_m2": 19.5, "asymmetry": 0.19}, "Te4": {"Vzz_1e21_V_per_m2": -6.63, "asymmetry": 0.21}, "Te5": {"Vzz_1e21_V_per_m2": 39.0, "asymmetry": 0.13}}}, "structure": {"cell": {"a": 4.292, "b": 19.579, "c": 13.624}, "sites": [["Sr", "4a", 0, 0.1202, 0], ["Sr", "4a", 0, 0.1281, 0.3635], ["Sc", "4a", 0, 0.207, 0.6594], ["Ga", "4a", 0, 0.4388, 0.2514], ["Te", "4a", 0, 0.0488, 0.6376], ["Te", "4a", 0, 0.2923, 0.0162], ["Te", "4a", 0, 0.3093, 0.313], ["Te", "4a", 0, 0.3523, 0.6796], ["Te", "4a", 0, 0.4983, 0.9162]], "relaxed_in": "r²SCAN+rVV10", "starting_structure": "a calculated one from the Alexandria database"}, "ground_state": {"method": "r²SCAN+rVV10", "program": "dft", "energy_above_hull_meV_per_atom": 16, "magnetic_order": "none"}, "notes_on_the_results": {"notes": ["By Löwdin's projections, Ga's p orbital along the axis of Vzz holds 0.67 electrons, and the two across it 0.63 each on average. These counts move charge from anions to cations, so they compare only between sites with like neighbours, and to about 0.03 electron. In our tests an imbalance of under 0.2 electron followed the gradient poorly.", "Where the asymmetry is near 1, Vzz's sign and axis say little."]}, "run_times": {"this_property": ["r²SCAN+rVV10 single point with electric field gradients (18 atoms, 80 k-points): 25 s on 16 vCPUs (AMD EPYC).", "r²SCAN+rVV10 single point (18 atoms, 80 k-points): 31 s on 16 vCPUs (AMD EPYC).", "Together these used 15 vCPU-minutes."]}}